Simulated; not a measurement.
{"formula": "MgPd14Ag", "space_group": "Amm2", "property": "orbital make-up of the electronic states", "method": {"name": "r²SCAN, with Löwdin's projections of the states", "program": "our DFT code", "known_error": "In our tests on 61 crystals, our DFT code and VASP agreed within 0.05 eV on a centre and 1 point on a share nine times in ten, but another choice of orbitals often changes a share by 10 to 60% of itself, and typically moves a centre by 0.1 eV, or by 0.3 for an early metal's d and 0.7 for a metal's p."}, "notes": ["Our DFT code projects the states on free atoms' orbitals, made orthogonal by Löwdin's method, and our own script averages over energy, so counts and shares are approximate.", "A shell's centre is the mean energy of the middle 80% of its filled states, over all its element's atoms, and its marks are the means around their 10% and 90% points. Its count includes its share of the bonds, so a formally empty shell has one too.", "Energies are from the Fermi level, and states are counted down to −12 eV. A shell may have gaps between its marks, so its centre is a mean and needn't be a level. Weight in a distant band can pull a mark far out, and the centre too.", "Densities of states are of both spins, and are converged to about 5%, except beside narrow peaks and in dips. Those at the Fermi level are averaged over about 0.1 eV, so beside a steep edge they take in its tail.", "The rest of the states lies in shells that aren't named, such as most elements' outer s, or in no orbital, as between the atoms. Most metals' empty p shells aren't projected on, so their neighbours' counts and shares take in part of that weight."], "caution": "The crystal's structure or ground state is in some doubt; see the notes after the results.", "structure": {"cell": {"a": 9.123, "b": 5.538, "c": 9.589}, "sites": [["Mg", "2a", 0, 0, 0], ["Pd", "2b", 0.5, 0, 0.1682], ["Pd", "2b", 0.5, 0, 0.6681], ["Pd", "4c", 0.2482, 0, 0.8341], ["Pd", "4c", 0.2504, 0, 0.3331], ["Pd", "4d", 0, 0.2492, 0.249], ["Pd", "4e", 0.5, 0.2498, 0.9179], ["Pd", "8f", 0.2502, 0.2487, 0.0838], ["Ag", "2a", 0, 0, 0.4992]], "relaxed_in": "r²SCAN", "starting_structure": "a calculated one from the Alexandria database"}, "values": {"filled_shells": {"Pd 4d": {"electrons_per_atom": 9.3, "centre_eV": -2.48, "lower_mark_eV": -4.5, "upper_mark_eV": -0.5}, "Ag 4d": {"electrons_per_atom": 9.8, "centre_eV": -4.53, "lower_mark_eV": -5.4, "upper_mark_eV": -2.1}}, "states_at_the_fermi_level_per_eV_per_atom": 1.05, "mean_states_per_eV_per_atom_in_ranges_from_the_fermi_level": {"−1.5 to 0 eV": 1.67, "−0.3 to 0 eV": 1.43, "0 to 0.3 eV": 0.93, "0 to 1.5 eV": 0.4}, "shares_at_the_fermi_level_percent": {"Pd 4d": 91, "the rest": 8}, "states_at_the_fermi_level_per_eV_per_atom_of_its_element": {"Pd 4d": 1.09, "Ag 4d": 0.082}}, "ground_state": {"method": "r²SCAN", "program": "our DFT code", "energy_above_hull_meV_per_atom": 27, "magnetic_order": "ferromagnetic", "kind_of_order_is_decided_in_this_method": false}, "notes_on_the_results": {"notes": ["Within 1.5 eV of the Fermi level the density of states, per eV and atom and averaged over about 0.1 eV, is highest (1.91) at −0.50 eV. Within 1.5 eV of the Fermi level it is lowest (0.23) at +0.95 eV.", "The remaining notes are on the crystal's structure and ground state.", "The magnetic order is undecided, since the lowest states are too close to rank with confidence. DFT often gives a metal weak moments that the real one lacks, so this one's may not be real."]}, "run_times": {"this_property": ["Our DFT code, r²SCAN single point with density of states (16 atoms, 256 k-points, 1,568-point k-mesh for the density of states, spin-polarised): 7.3 min on 16 vCPUs (Intel Xeon)."]}}